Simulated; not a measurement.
{"series": "A free film of tetragonal (P4₂/nmc) Hf0.5Zr0.5O2 with (112) faces, at its crystal's own lattice, bare", "what_changes": "the thickness", "about": "These values are gathered from the members' own records, and the series may have further members that aren't given here. A pair of members is compared in the methods that have both. The methods disagree on it if two put it in opposite orders, each by more than any stated margin, and it's otherwise too close to tell if one is within that margin. Signs are counted likewise. A percentage is null where the mean size is within the margin. Agreement between methods doesn't show that they're right.", "quantities": [{"quantity": "the mean surface energy of its two faces, in J/m²", "methods_and_checks": ["Single points, in VASP unless another code is named, on r²SCAN+rVV10 structures that the learned potential PET-MAD searched, at 0 K with static nuclei. One-shot HSE06 is HSE06's energy and levels on r²SCAN+rVV10's orbitals, without self-consistency. r²SCAN+rVV10's bare surface energies, as means over Wulff shapes, against 17 measured on oxides, nearly all by calorimetry on powders: 28% off on average (our mark is 25%), and 7 are too large in size; the changes between them are 79% off (mark 50%), and 37 of 49 go the right way. This missed our marks. The measurements disagree too: monoclinic ZrO2 has 3.45 J/m² by its heat of solution (Radha et al., 2009), and 1.93 by that of adsorbing water (Drazin and Castro, 2015). r²SCAN+rVV10's shifts of the outer atoms, against 18 from diffraction on TiO2, Al2O3, MgO and ZnO: 64% off on average (our mark is 40%), and 12 are too large in size; 16 of 18 have the right sign. This missed our marks. A search with twice the effort, from another seed, found a lower form, by over 0.02 J/m², in 0 of 40 bare films that keep their phase. The largest gain was 0.00 J/m², or 0% of their mean surface energy. The records give the forms so found, but a film with no such start may have missed as much."], "members": [{"member": "3 layers", "note": "It keeps its phase only while its symmetry is held.", "r²SCAN+rVV10": 2.127, "r²SCAN": 1.888, "PBEsol": 1.778, "LDA": 2.031, "one-shot HSE06": 1.754, "HSE06": 1.751}, {"member": "4 layers", "note": "It has left its phase, as it was cut."}, {"member": "5 layers", "note": "It has left its phase, as it was cut."}, {"member": "6 layers", "note": "It has left its phase, as it was cut, and its middle fits the polar orthorhombic (Pca2₁) crystal."}, {"member": "7 layers", "note": "A film that we count as having left this phase is 0.02 J/m² lower in r²SCAN+rVV10. It narrowly fails our marks itself, but is counted as keeping its phase, since it has a thicker film's faces.", "r²SCAN+rVV10": 1.92, "r²SCAN": 1.648, "PBEsol": 1.557, "LDA": 1.836, "one-shot HSE06": 1.5, "HSE06": 1.5}, {"member": "8 layers", "note": "It has left its phase, as it was cut, and its middle fits the polar orthorhombic (Pca2₁) crystal."}, {"member": "10 layers", "note": "A film that we count as having left this phase is 0.21 J/m² lower in r²SCAN+rVV10. Any faces with which it leaves its phase are passed over, so its faces needn't be those that it has at other thicknesses.", "r²SCAN+rVV10": 1.936, "r²SCAN": 1.663, "PBEsol": 1.576, "LDA": 1.856, "one-shot HSE06": 1.521}, {"member": "12 layers", "note": "A film that we count as having left this phase is 0.25 J/m² lower in r²SCAN+rVV10. Any faces with which it leaves its phase are passed over, so its faces needn't be those that it has at other thicknesses.", "r²SCAN+rVV10": 1.937, "r²SCAN": 1.665, "PBEsol": 1.577, "LDA": 1.857, "one-shot HSE06": 1.525}, {"member": "16 layers", "note": "A film that we count as having left this phase is 0.32 J/m² lower in r²SCAN+rVV10. Any faces with which it leaves its phase are passed over, so its faces needn't be those that it has at other thicknesses.", "r²SCAN+rVV10": 1.935, "r²SCAN": 1.663, "PBEsol": 1.575, "LDA": 1.853, "one-shot HSE06": 1.522}], "agreement": {"margin": 0.02, "all methods": {"on_each_member's_sign": {"agree": 5, "disagree": 0}, "on_each_pair's_order": {"agree": 4, "disagree": 0, "too_close_to_tell": 6}}, "r²SCAN against r²SCAN+rVV10": {"on_each_member's_sign": {"agree": 5, "disagree": 0}, "on_each_pair's_order": {"agree": 4, "disagree": 0, "too_close_to_tell": 6}, "mean_difference": -0.266, "mean_absolute_difference_as_percent_of_the_mean_size": 13.5, "mean_absolute_difference_in_changes_between_members_as_percent_of_their_mean_size": 16.3}, "PBEsol against r²SCAN+rVV10": {"on_each_member's_sign": {"agree": 5, "disagree": 0}, "on_each_pair's_order": {"agree": 4, "disagree": 0, "too_close_to_tell": 6}, "mean_difference": -0.358, "mean_absolute_difference_as_percent_of_the_mean_size": 18.2, "mean_absolute_difference_in_changes_between_members_as_percent_of_their_mean_size": 6.7}, "LDA against r²SCAN+rVV10": {"on_each_member's_sign": {"agree": 5, "disagree": 0}, "on_each_pair's_order": {"agree": 4, "disagree": 0, "too_close_to_tell": 6}, "mean_difference": -0.0844, "mean_absolute_difference_as_percent_of_the_mean_size": 4.3, "mean_absolute_difference_in_changes_between_members_as_percent_of_their_mean_size": 8.7}, "one-shot HSE06 against r²SCAN+rVV10": {"on_each_member's_sign": {"agree": 5, "disagree": 0}, "on_each_pair's_order": {"agree": 4, "disagree": 0, "too_close_to_tell": 6}, "mean_difference": -0.407, "mean_absolute_difference_as_percent_of_the_mean_size": 20.6, "mean_absolute_difference_in_changes_between_members_as_percent_of_their_mean_size": 23.3}, "HSE06 against r²SCAN+rVV10": {"on_each_member's_sign": {"agree": 2, "disagree": 0}, "on_each_pair's_order": {"agree": 1, "disagree": 0}, "mean_difference": -0.398, "mean_absolute_difference_as_percent_of_the_mean_size": 19.7, "mean_absolute_difference_in_changes_between_members_as_percent_of_their_mean_size": 21.3}}}, {"quantity": "the film's energy over the compound's usual crystal, in meV per cation", "methods_and_checks": ["Single points, in VASP unless another code is named, on r²SCAN+rVV10 structures that the learned potential PET-MAD searched, at 0 K with static nuclei. One-shot HSE06 is HSE06's energy and levels on r²SCAN+rVV10's orbitals, without self-consistency. r²SCAN+rVV10's bare surface energies, as means over Wulff shapes, against 17 measured on oxides, nearly all by calorimetry on powders: 28% off on average (our mark is 25%), and 7 are too large in size; the changes between them are 79% off (mark 50%), and 37 of 49 go the right way. This missed our marks. The measurements disagree too: monoclinic ZrO2 has 3.45 J/m² by its heat of solution (Radha et al., 2009), and 1.93 by that of adsorbing water (Drazin and Castro, 2015). r²SCAN+rVV10's shifts of the outer atoms, against 18 from diffraction on TiO2, Al2O3, MgO and ZnO: 64% off on average (our mark is 40%), and 12 are too large in size; 16 of 18 have the right sign. This missed our marks. A search with twice the effort, from another seed, found a lower form, by over 0.02 J/m², in 0 of 40 bare films that keep their phase. The largest gain was 0.00 J/m², or 0% of their mean surface energy. The records give the forms so found, but a film with no such start may have missed as much."], "members": [{"member": "3 layers", "note": "It keeps its phase only while its symmetry is held.", "r²SCAN+rVV10": 1717.9, "r²SCAN": 1554.4, "PBEsol": 1462.9, "LDA": 1634.5, "one-shot HSE06": 1463.8, "HSE06": 1460.7}, {"member": "4 layers", "note": "It has left its phase, as it was cut.", "r²SCAN+rVV10": 1071.1, "r²SCAN": 949.3, "PBEsol": 868.3, "LDA": 972.0, "one-shot HSE06": 884.3, "HSE06": 880.4}, {"member": "5 layers", "note": "It has left its phase, as it was cut.", "r²SCAN+rVV10": 959.8, "r²SCAN": 864.6, "PBEsol": 813.2, "LDA": 912.3, "one-shot HSE06": 824.1, "HSE06": 822.8}, {"member": "6 layers", "note": "It has left its phase, as it was cut, and its middle fits the polar orthorhombic (Pca2₁) crystal.", "r²SCAN+rVV10": 783.1, "r²SCAN": 708.5, "PBEsol": 657.5, "LDA": 717.1, "one-shot HSE06": 669.6, "HSE06": 669.1}, {"member": "7 layers", "note": "A film that we count as having left this phase is 0.02 J/m² lower in r²SCAN+rVV10. It narrowly fails our marks itself, but is counted as keeping its phase, since it has a thicker film's faces.", "r²SCAN+rVV10": 722.7, "r²SCAN": 652.9, "PBEsol": 615.8, "LDA": 685.0, "one-shot HSE06": 616.2, "HSE06": 615.4}, {"member": "8 layers", "note": "It has left its phase, as it was cut, and its middle fits the polar orthorhombic (Pca2₁) crystal.", "r²SCAN+rVV10": 602.5, "r²SCAN": 550.3, "PBEsol": 512.0, "LDA": 552.6, "one-shot HSE06": 523.8, "HSE06": 523.4}, {"member": "10 layers", "note": "A film that we count as having left this phase is 0.21 J/m² lower in r²SCAN+rVV10. Any faces with which it leaves its phase are passed over, so its faces needn't be those that it has at other thicknesses.", "r²SCAN+rVV10": 537.9, "r²SCAN": 494.8, "PBEsol": 467.2, "LDA": 509.3, "one-shot HSE06": 474.1}, {"member": "12 layers", "note": "A film that we count as having left this phase is 0.25 J/m² lower in r²SCAN+rVV10. Any faces with which it leaves its phase are passed over, so its faces needn't be those that it has at other thicknesses.", "r²SCAN+rVV10": 464.2, "r²SCAN": 431.6, "PBEsol": 407.3, "LDA": 438.7, "one-shot HSE06": 416.8}, {"member": "16 layers", "note": "A film that we count as having left this phase is 0.32 J/m² lower in r²SCAN+rVV10. Any faces with which it leaves its phase are passed over, so its faces needn't be those that it has at other thicknesses.", "r²SCAN+rVV10": 371.7, "r²SCAN": 352.0, "PBEsol": 331.9, "LDA": 349.8, "one-shot HSE06": 343.6}], "agreement": {"margin": 3.0, "all methods": {"on_each_member's_sign": {"agree": 9, "disagree": 0}, "on_each_pair's_order": {"agree": 36, "disagree": 0}}, "r²SCAN against r²SCAN+rVV10": {"on_each_member's_sign": {"agree": 9, "disagree": 0}, "on_each_pair's_order": {"agree": 36, "disagree": 0}, "mean_difference": -74.7, "mean_absolute_difference_as_percent_of_the_mean_size": 9.3, "mean_absolute_difference_in_changes_between_members_as_percent_of_their_mean_size": 11.8}, "PBEsol against r²SCAN+rVV10": {"on_each_member's_sign": {"agree": 9, "disagree": 0}, "on_each_pair's_order": {"agree": 36, "disagree": 0}, "mean_difference": -122.0, "mean_absolute_difference_as_percent_of_the_mean_size": 15.1, "mean_absolute_difference_in_changes_between_members_as_percent_of_their_mean_size": 18.0}, "LDA against r²SCAN+rVV10": {"on_each_member's_sign": {"agree": 9, "disagree": 0}, "on_each_pair's_order": {"agree": 36, "disagree": 0}, "mean_difference": -51.1, "mean_absolute_difference_as_percent_of_the_mean_size": 6.4, "mean_absolute_difference_in_changes_between_members_as_percent_of_their_mean_size": 6.9}, "one-shot HSE06 against r²SCAN+rVV10": {"on_each_member's_sign": {"agree": 9, "disagree": 0}, "on_each_pair's_order": {"agree": 36, "disagree": 0}, "mean_difference": -113.0, "mean_absolute_difference_as_percent_of_the_mean_size": 14.0, "mean_absolute_difference_in_changes_between_members_as_percent_of_their_mean_size": 18.2}, "HSE06 against r²SCAN+rVV10": {"on_each_member's_sign": {"agree": 6, "disagree": 0}, "on_each_pair's_order": {"agree": 15, "disagree": 0}, "mean_difference": -148.0, "mean_absolute_difference_as_percent_of_the_mean_size": 15.1, "mean_absolute_difference_in_changes_between_members_as_percent_of_their_mean_size": 17.1}}}, {"quantity": "the film's gap, in eV", "methods_and_checks": ["Single points, in VASP unless another code is named, on r²SCAN+rVV10 structures that the learned potential PET-MAD searched, at 0 K with static nuclei. One-shot HSE06 is HSE06's energy and levels on r²SCAN+rVV10's orbitals, without self-consistency. The crystals' ionisation energies in HSE06, one-shot or self-consistent, against 9 from photoemission on oxides and GaN: 7% off on average (our mark is 10%), and 3 are too large in size; the changes between them are 71% off (mark 50%), and 24 of 27 go the right way. This missed our marks. A search with twice the effort, from another seed, found a lower form, by over 0.02 J/m², in 0 of 40 bare films that keep their phase. The largest gain was 0.00 J/m², or 0% of their mean surface energy. The records give the forms so found, but a film with no such start may have missed as much. One-shot gaps are wider than self-consistent ones by 10% in TiO2, 32% in CeO2, and within 5% of them in our other compounds that had both."], "members": [{"member": "3 layers", "note": "It keeps its phase only while its symmetry is held.", "r²SCAN+rVV10": 3.81, "one-shot HSE06": 5.02, "HSE06": 4.89}, {"member": "4 layers", "note": "It has left its phase, as it was cut.", "r²SCAN+rVV10": 3.79, "one-shot HSE06": 4.96, "HSE06": 4.86}, {"member": "5 layers", "note": "It has left its phase, as it was cut.", "r²SCAN+rVV10": 3.72, "one-shot HSE06": 4.94, "HSE06": 4.82}, {"member": "6 layers", "note": "It has left its phase, as it was cut, and its middle fits the polar orthorhombic (Pca2₁) crystal.", "r²SCAN+rVV10": 4.05, "one-shot HSE06": 5.24, "HSE06": 5.13}, {"member": "7 layers", "note": "A film that we count as having left this phase is 0.02 J/m² lower in r²SCAN+rVV10. It narrowly fails our marks itself, but is counted as keeping its phase, since it has a thicker film's faces.", "r²SCAN+rVV10": 4.05, "one-shot HSE06": 5.26, "HSE06": 5.14}, {"member": "8 layers", "note": "It has left its phase, as it was cut, and its middle fits the polar orthorhombic (Pca2₁) crystal.", "r²SCAN+rVV10": 4.02, "one-shot HSE06": 5.22, "HSE06": 5.1}, {"member": "10 layers", "note": "A film that we count as having left this phase is 0.21 J/m² lower in r²SCAN+rVV10. Any faces with which it leaves its phase are passed over, so its faces needn't be those that it has at other thicknesses.", "r²SCAN+rVV10": 4.11, "one-shot HSE06": 5.32}, {"member": "12 layers", "note": "A film that we count as having left this phase is 0.25 J/m² lower in r²SCAN+rVV10. Any faces with which it leaves its phase are passed over, so its faces needn't be those that it has at other thicknesses.", "r²SCAN+rVV10": 4.1, "one-shot HSE06": 5.31}, {"member": "16 layers", "note": "A film that we count as having left this phase is 0.32 J/m² lower in r²SCAN+rVV10. Any faces with which it leaves its phase are passed over, so its faces needn't be those that it has at other thicknesses.", "r²SCAN+rVV10": 4.1, "one-shot HSE06": 5.32}], "agreement": {"margin": 0.05, "all methods": {"on_each_member's_sign": {"agree": 9, "disagree": 0}, "on_each_pair's_order": {"agree": 24, "disagree": 0, "too_close_to_tell": 12}}, "one-shot HSE06 against r²SCAN+rVV10": {"on_each_member's_sign": {"agree": 9, "disagree": 0}, "on_each_pair's_order": {"agree": 24, "disagree": 0, "too_close_to_tell": 12}, "mean_difference": 1.2, "mean_absolute_difference_as_percent_of_the_mean_size": 30.3, "mean_absolute_difference_in_changes_between_members_as_percent_of_their_mean_size": 10.0}, "HSE06 against r²SCAN+rVV10": {"on_each_member's_sign": {"agree": 6, "disagree": 0}, "on_each_pair's_order": {"agree": 10, "disagree": 0, "too_close_to_tell": 5}, "mean_difference": 1.08, "mean_absolute_difference_as_percent_of_the_mean_size": 27.7, "mean_absolute_difference_in_changes_between_members_as_percent_of_their_mean_size": 6.8}}}, {"quantity": "the crystal's ionisation energy through the film's faces, as their mean, in eV", "methods_and_checks": ["Single points, in VASP unless another code is named, on r²SCAN+rVV10 structures that the learned potential PET-MAD searched, at 0 K with static nuclei. One-shot HSE06 is HSE06's energy and levels on r²SCAN+rVV10's orbitals, without self-consistency. The crystals' ionisation energies in HSE06, one-shot or self-consistent, against 9 from photoemission on oxides and GaN: 7% off on average (our mark is 10%), and 3 are too large in size; the changes between them are 71% off (mark 50%), and 24 of 27 go the right way. This missed our marks. A search with twice the effort, from another seed, found a lower form, by over 0.02 J/m², in 0 of 40 bare films that keep their phase. The largest gain was 0.00 J/m², or 0% of their mean surface energy. The records give the forms so found, but a film with no such start may have missed as much. One-shot gaps are wider than self-consistent ones by 10% in TiO2, 32% in CeO2, and within 5% of them in our other compounds that had both."], "members": [{"member": "3 layers", "note": "It keeps its phase only while its symmetry is held.", "r²SCAN+rVV10": 6.56, "one-shot HSE06": 7.27, "HSE06": 7.24}, {"member": "4 layers", "note": "It has left its phase, as it was cut."}, {"member": "5 layers", "note": "It has left its phase, as it was cut."}, {"member": "6 layers", "note": "It has left its phase, as it was cut, and its middle fits the polar orthorhombic (Pca2₁) crystal."}, {"member": "7 layers", "note": "A film that we count as having left this phase is 0.02 J/m² lower in r²SCAN+rVV10. It narrowly fails our marks itself, but is counted as keeping its phase, since it has a thicker film's faces.", "r²SCAN+rVV10": 7.17, "one-shot HSE06": 7.88, "HSE06": 7.87}, {"member": "8 layers", "note": "It has left its phase, as it was cut, and its middle fits the polar orthorhombic (Pca2₁) crystal."}, {"member": "10 layers", "note": "A film that we count as having left this phase is 0.21 J/m² lower in r²SCAN+rVV10. Any faces with which it leaves its phase are passed over, so its faces needn't be those that it has at other thicknesses.", "r²SCAN+rVV10": 7.21, "one-shot HSE06": 7.91}, {"member": "12 layers", "note": "A film that we count as having left this phase is 0.25 J/m² lower in r²SCAN+rVV10. Any faces with which it leaves its phase are passed over, so its faces needn't be those that it has at other thicknesses.", "r²SCAN+rVV10": 7.26, "one-shot HSE06": 7.96}, {"member": "16 layers", "note": "A film that we count as having left this phase is 0.32 J/m² lower in r²SCAN+rVV10. Any faces with which it leaves its phase are passed over, so its faces needn't be those that it has at other thicknesses.", "r²SCAN+rVV10": 7.26, "one-shot HSE06": 7.96}], "agreement": {"margin": 0.05, "all methods": {"on_each_member's_sign": {"agree": 5, "disagree": 0}, "on_each_pair's_order": {"agree": 6, "disagree": 0, "too_close_to_tell": 4}}, "one-shot HSE06 against r²SCAN+rVV10": {"on_each_member's_sign": {"agree": 5, "disagree": 0}, "on_each_pair's_order": {"agree": 6, "disagree": 0, "too_close_to_tell": 4}, "mean_difference": 0.704, "mean_absolute_difference_as_percent_of_the_mean_size": 9.9, "mean_absolute_difference_in_changes_between_members_as_percent_of_their_mean_size": 2.0}, "HSE06 against r²SCAN+rVV10": {"on_each_member's_sign": {"agree": 2, "disagree": 0}, "on_each_pair's_order": {"agree": 1, "disagree": 0}, "mean_difference": 0.69, "mean_absolute_difference_as_percent_of_the_mean_size": 10.1, "mean_absolute_difference_in_changes_between_members_as_percent_of_their_mean_size": 3.3}}}, {"quantity": "the mean surface stress, in N/m", "methods_and_checks": ["Single points, in VASP unless another code is named, on r²SCAN+rVV10 structures that the learned potential PET-MAD searched, at 0 K with static nuclei. One-shot HSE06 is HSE06's energy and levels on r²SCAN+rVV10's orbitals, without self-consistency. It hasn't been checked against measurements. A search with twice the effort, from another seed, found a lower form, by over 0.02 J/m², in 0 of 40 bare films that keep their phase. The largest gain was 0.00 J/m², or 0% of their mean surface energy. The records give the forms so found, but a film with no such start may have missed as much."], "members": [{"member": "3 layers", "note": "It keeps its phase only while its symmetry is held.", "r²SCAN+rVV10": 0.58}, {"member": "4 layers", "note": "It has left its phase, as it was cut."}, {"member": "5 layers", "note": "It has left its phase, as it was cut."}, {"member": "6 layers", "note": "It has left its phase, as it was cut, and its middle fits the polar orthorhombic (Pca2₁) crystal."}, {"member": "7 layers", "note": "A film that we count as having left this phase is 0.02 J/m² lower in r²SCAN+rVV10. It narrowly fails our marks itself, but is counted as keeping its phase, since it has a thicker film's faces.", "r²SCAN+rVV10": 0.16}, {"member": "8 layers", "note": "It has left its phase, as it was cut, and its middle fits the polar orthorhombic (Pca2₁) crystal."}, {"member": "10 layers", "note": "A film that we count as having left this phase is 0.21 J/m² lower in r²SCAN+rVV10. Any faces with which it leaves its phase are passed over, so its faces needn't be those that it has at other thicknesses.", "r²SCAN+rVV10": 0.72}, {"member": "12 layers", "note": "A film that we count as having left this phase is 0.25 J/m² lower in r²SCAN+rVV10. Any faces with which it leaves its phase are passed over, so its faces needn't be those that it has at other thicknesses.", "r²SCAN+rVV10": 0.93}, {"member": "16 layers", "note": "A film that we count as having left this phase is 0.32 J/m² lower in r²SCAN+rVV10. Any faces with which it leaves its phase are passed over, so its faces needn't be those that it has at other thicknesses.", "r²SCAN+rVV10": 0.82}]}]}